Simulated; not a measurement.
{"formula": "Mg3ZnGa2", "space_group": "Ibam", "property": "optical response and colour of a metal", "method": {"name": "r²SCAN", "program": "dft", "known_error": "In our tests on 21 metals, its reflectance near 633 nm missed the measured one by 4 percentage points in the median, but by 19 to 28 in copper, TiN and AuAl₂, and in an earlier test by 38 in VN."}, "notes": ["The spectrum is that of independent particles, without local fields or spin–orbit coupling. The free electrons' damping isn't calculated, but taken as 0.1 eV. The transitions between bands are smeared by 0.1 eV, and their lifetimes, which would smooth peaks and dips, are left out.", "A reflectance is a flat surface's at normal incidence, and the colour is that of its mirror reflection in daylight. They and ε are means over polarisations. The film is free-standing and has that mean ε, and the sunlight is AM1.5G. The sphere is far smaller than the wavelength, and a value for a range is a mean over photon energy.", "The lowest plasmon is taken as the first energy at which ε₁ rises through zero with an ε₂ under 2, or under 5 if that zero is sharp. The strongest peak of energy loss can lie far higher. Over 8 eV ε₁ often grazes zero, so the plasmon can be many eV wide, and another zero could have counted. Its energy hasn't been tested against measurement."], "structure": {"cell": {"a": 5.66, "b": 14.115, "c": 5.743}, "sites": [["Mg", "4a", 0, 0, 0.25], ["Mg", "8j", 0.2455, 0.1771, 0], ["Zn", "4b", 0.5, 0, 0.25], ["Ga", "8j", 0.2366, 0.3716, 0]], "relaxed_in": "r²SCAN", "starting_structure": "a calculated one from the Alexandria database"}, "values": {"unscreened_plasma_energy_of_free_electrons_eV": 6.05, "least_unscreened_plasma_energy_over_polarisations_eV": 4.42, "polarisation_of_plasmon_and_onset": "along c", "lowest_plasmon_eV": 12.81, "interband_onset_eV": null, "reflectance_percent": {"450 nm": 78, "550 nm": 75, "633 nm": 67, "650 nm": 66}, "permittivity_at_633_nm": {"ε1": 0.97, "ε2": 53}, "interband_ε2": {"0.5 eV": 44, "0.75 eV": 36, "1 eV": 32, "1.25 eV": 20, "1.5 eV": 18, "2 eV": 53, "3 eV": 13, "5 eV": 2.4}, "colour_CIELAB": {"L*": 89, "a*": -3, "b*": -3, "C*": 4}, "sunlight_absorbed_by_an_opaque_piece_percent": 30, "daylight_through_a_10_nm_film_percent": 7, "width_of_hyperbolic_range_eV": 0.0, "absorption_of_a_small_sphere_in_water_um2_per_um3": {"400 to 700 nm": 6.6, "700 to 1350 nm": 4.3}, "mean_interband_ε2_from_800_to_2500_nm": 29}, "ground_state": {"method": "r²SCAN", "program": "dft", "energy_above_hull_meV_per_atom": 65, "magnetic_order": "none"}, "notes_on_the_results": {"notes": ["The free electrons' plasma energy is 6.05 eV (6.6 along a, 4.4 along b and 6.9 along c). The plasmon is given for light polarised along c, where the crystal conducts best. That polarisation's ε₁ first rises through zero at 1.49 eV, but with an ε₂ of 16 that is too damped to count as a plasmon. The lowest zero that is sharp, or has little loss, is the plasmon at 12.81 eV.", "Up to 8 eV, the mean ε₂ of the transitions between bands has a local peak of 53 at 2.0 eV. For light polarised along c, the ε₂ of the transitions between bands is already over 1 at 0.3 eV, the lowest energy that is looked at, so no onset is given. A clear window, in which it stays under 1 just above the plasmon, is looked for only where the plasmon lies under 5 eV.", "At 633 nm, by axis, ε is 5.3 + 41i along a, 0.16 + 72i along b and −2.6 + 47i along c. Depending on the polarisation, it reflects 63% along a, 72% along b and 67% along c, a contrast of 9 points.", "Between 0.5 and 5 eV, a small sphere of it in water absorbs with its most prominent peak at 1.46 eV, where its cross-section for each volume is 7.4 μm² per μm³ and ε is −2.8 + 16i for the polarisation that absorbs most. By 5 eV that cross-section has risen further, to 95. The sphere's plasmon needs ε₁ near −3.5 and a small ε₂.", "From 0.79 eV to 1.53 eV, ε₁ is negative for one polarisation and positive for another, and that is the widest of several such stretches. But to count as hyperbolic it has to be larger in size than ε₂ in both, and no such range is 0.05 eV wide. Within that stretch it comes nearest at 1.36 eV, where ε is −14 + 17i along a, 17 + 20i along b and −13 + 16i along c."]}, "run_times": {"this_property": ["r²SCAN single point with independent-particle optics (12 atoms, 243 k-points, 137 bands, k·p interpolation between the k-points): 2.6 min on 4 vCPUs (Intel Xeon)."]}}